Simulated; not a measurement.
{"formula": "Cs2Cu2NiF6", "space_group": "C2/m", "property": "altermagnetism and spin splitting", "method": {"name": "r²SCAN+U (U = 2.4 eV on Ni)", "program": "dft", "known_error": "Its classing of a given order agreed with a second analysis for all 137 antiferromagnets in our tests, so it is as sure as the calculated order and structure."}, "notes": ["The remaining notes are on the crystal's structure and ground state.", "In our tests on five chlorides and bromides, the gap in r²SCAN with a U was up to 1.5 eV too narrow. We have tested no fluoride, whose gap may be several eV too narrow.", "r²SCAN+U can choose the wrong magnetic order, or give one to a crystal that really has none."], "values": {"is_altermagnet": false, "largest_spin_moment_within_a_sphere_μB": 1.74}, "structure": {"cell": {"a": 10.461, "b": 6.325, "c": 6.29, "beta": 118.66}, "sites": [["Cs", "4i", 0.2298, 0, 0.6865], ["Cu", "4i", 0.4402, 0, 0.2722], ["Ni", "2a", 0, 0, 0], ["F", "4i", 0.2198, 0, 0.1868], ["F", "8j", 0.0039, 0.2203, 0.7677]], "relaxed_in": "r²SCAN+U (U = 2.4 eV on Ni)", "starting_structure": "a calculated one from the Alexandria database"}, "ground_state": {"method": "r²SCAN+U", "program": "dft", "energy_above_hull_meV_per_atom": 150, "magnetic_order": "antiferromagnetic"}, "notes_on_the_results": {"notes": ["In the calculated order, spins are opposed in all of the Ni–Ni pairs at 6.11 Å and in all at 6.29 Å. The real crystal's pattern can be another.", "It isn't an altermagnet, since a translation takes one spin's atoms to the other's, which makes the two spins' bands the same at every k-point. None of the orders that were searched is one."]}}